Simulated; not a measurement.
{"formula": "Ba2SrGa2As4", "space_group": "C2/m", "property": "Seebeck coefficient against doping and temperature", "of": {"carriers": "electrons"}, "method": {"name": "Boltzmann equation at a constant relaxation time, on r²SCAN's bands with spin–orbit coupling and without rVV10", "program": "The DFT code and BoltzTraP2 26.3.1", "known_error": "In our tests on 18 doped crystals with gaps under 1 eV in r²SCAN, it missed 76 measured coefficients by 24 μV/K in the median, and nine in ten by under 100."}, "notes": ["The undoped values hang on the gap, and the coefficient above all on the assumption that electrons and holes have the same relaxation time.", "Each mass is that of one parabolic band with as many electrons and the same conductivity or Seebeck coefficient. Those are of the electrons alone, and count the undoped crystal's own among them.", "While one sign of carrier conducts, the coefficient depends on how the relaxation time changes with energy, and not on its length. The second set of values has scattering in proportion to the density of states, which in doped crystals missed measurements by more, nearly always falling short, and sometimes had the wrong sign.", "The highest power factor is sought among the dopings of 10¹⁷ to 10²¹ per cm³ that give the coefficient the carriers' own sign, and leave the Fermi level within 0.5 eV of the gap.", "Doping only moves the Fermi level in the static crystal's bands, which is crude at 10²¹ per cm³. Phonon drag and polarons are left out, and whether the crystal can be so doped or so heated isn't calculated."], "caution": "Some of these results are doubtful; see the notes after them.", "values": {"net_doping_per_cm3": [1e+18, 1e+19, 1e+20, 1e+21], "seebeck_coefficient_microvolt_per_K": {"300 K": [-289, -261, -109, -12], "600 K": [-99, -162, -170, -25], "900 K": [-78, -96, -163, -37]}, "seebeck_coefficient_with_scattering_by_density_of_states_microvolt_per_K": {"300 K": [-286, -200, -62, -27], "600 K": [-141, -169, -127, -43], "900 K": [-133, -140, -152, -52]}, "seebeck_coefficient_by_axis_microvolt_per_K": {"best conducting": {"300 K": [-392, -268, -113, -14], "600 K": [-243, -259, -180, -27], "900 K": [-188, -195, -194, -39]}, "second": {"300 K": [29, -221, -70, 28], "600 K": [228, 168, -108, 41], "900 K": [227, 220, 78, 31]}, "third": {"300 K": [-101, -261, -103, 23], "600 K": [52, -27, -113, 29], "900 K": [46, 29, -66, 15]}}, "conductivity_over_relaxation_time_1e18_per_ohm_m_s": {"300 K": [0.17, 0.98, 8.5, 55], "600 K": [1.7, 2.0, 8.0, 54], "900 K": [5.0, 5.2, 8.8, 52]}, "conductivity_over_relaxation_time_by_axis_1e18_per_ohm_m_s": {"best conducting": {"300 K": [0.37, 2.4, 22, 160], "600 K": [3.4, 4.4, 21, 160], "900 K": [10, 11, 23, 150]}, "second": {"300 K": [0.096, 0.36, 2.3, 3.4], "600 K": [1.2, 1.1, 1.8, 3.5], "900 K": [3.2, 3.0, 2.2, 3.5]}, "third": {"300 K": [0.042, 0.18, 1.7, 2.2], "600 K": [0.51, 0.52, 1.4, 2.3], "900 K": [1.3, 1.3, 1.7, 2.3]}}, "undoped_seebeck_coefficient_microvolt_per_K": {"300 K": -149, "600 K": -90, "900 K": -76}, "undoped_seebeck_coefficient_with_scattering_by_density_of_states_microvolt_per_K": {"300 K": -218, "600 K": -137, "900 K": -132}, "undoped_seebeck_coefficient_by_axis_microvolt_per_K": {"best conducting": {"300 K": -375, "600 K": -239, "900 K": -187}, "second": {"300 K": 243, "600 K": 234, "900 K": 228}, "third": {"300 K": 104, "600 K": 61, "900 K": 48}}, "undoped_conductivity_over_relaxation_time_1e18_per_ohm_m_s": {"300 K": 0.12, "600 K": 1.7, "900 K": 5.0}, "undoped_conductivity_over_relaxation_time_by_axis_1e18_per_ohm_m_s": {"best conducting": {"300 K": 0.23, "600 K": 3.3, "900 K": 10}, "second": {"300 K": 0.11, "600 K": 1.3, "900 K": 3.2}, "third": {"300 K": 0.04, "600 K": 0.51, "900 K": 1.3}}, "undoped_carriers_of_each_sign_per_cm3": {"300 K": 8.5e+17, "600 K": 1.3e+19, "900 K": 4.5e+19}, "fermi_level_above_the_conduction_band_bottom_eV": {"300 K": [-0.06, -0.01, 0.09, 0.39], "600 K": [-0.07, -0.05, 0.06, 0.4], "900 K": [-0.05, -0.05, 0.03, 0.4]}, "conductivity_mass_in_electron_masses": {"300 K": [0.28, 0.29, 0.33, 0.51], "600 K": [0.34, 0.34, 0.36, 0.52], "900 K": [0.38, 0.38, 0.39, 0.54]}, "seebeck_mass_in_electron_masses": {"300 K": [0.76, 0.77, 0.86, 0.4], "600 K": [0.82, 0.82, 0.84, 0.42], "900 K": [0.79, 0.79, 0.78, 0.41]}, "highest_power_factor_over_relaxation_time_1e10_W_per_m_K2_s": {"300 K": 10, "600 K": 24, "900 K": 31}, "doping_at_that_power_factor_per_cm3": {"300 K": 7e+19, "600 K": 2e+20, "900 K": 2e+20}, "seebeck_coefficient_at_that_power_factor_microvolt_per_K": {"300 K": -125, "600 K": -144, "900 K": -136}, "gap_of_these_bands_eV": 0.16}, "structure": {"cell": {"a": 16.206, "b": 4.212, "c": 7.814, "beta": 110.04}, "sites": [["Ba", "4i", 0.1275, 0, 0.5511], ["Sr", "2a", 0, 0, 0], ["Ga", "4i", 0.3325, 0, 0.0261], ["As", "4i", 0.2122, 0, 0.1787], ["As", "4i", 0.4736, 0, 0.2663]], "relaxed_in": "r²SCAN+rVV10", "starting_structure": "a calculated one from the Alexandria database"}, "ground_state": {"method": "r²SCAN+rVV10", "program": "dft", "energy_above_hull_meV_per_atom": 20, "magnetic_order": "none"}, "notes_on_the_results": {"notes": ["The undoped crystal's own electrons and holes change the coefficient by 10 μV/K or more up to 10¹⁸ per cm³ at 300 K, up to 10¹⁹ at 600 K and up to 10²⁰ at 900 K, and the second set's often at heavier doping and lower temperature too. Those values hang on the gap, and on giving electrons and holes the same relaxation time. r²SCAN usually makes a gap too narrow. HSE06 gives these bands a gap of 0.44 eV.", "The bands have a gap of 0.16 eV, against a gap of 0.17 eV without spin–orbit coupling.", "Within 0.3 eV of their bottom, the conduction bands have minima at the zone-boundary point k = (1, 0, −0.5) (one valley) and at the zone-boundary point k = (1, 0, 0) (one valley). Here k is in the reciprocal axes of the conventional cell. Valleys with a barrier of under 15 meV between them count as one. Where two bands cross, the interpolation can make the crossing look like a valley.", "The sums count the calculated bands' states within 1.2 eV of the band edges, with BoltzTraP2's limit on the Fermi function's argument (fd._FD_XMAX) set to 60. For the second set, our script finds the mean squared velocity at each energy in bins of 0.005 meV, on up to eight randomly shifted k-meshes.", "BoltzTraP2 interpolated the bands from 458 k-points that symmetry leaves distinct, and misses further points near the edges by about 1 meV. As a check, the sums were repeated with those further points in the interpolation, and on a coarser mesh of the interpolated bands, each time with other random shifts. That changes the given tables of Seebeck coefficients and conductivities by 1% or less, with a coefficient's size taken as at least 86 μV/K and at most 500.", "The values without an axis are for grains of all orientations side by side. In so low a symmetry the axes are the conductivity's principal ones, which are found anew at each doping and temperature. It can conduct under 5% as well along the second and along the third as it does at best, so the coefficient there is of little use, and a few carriers of the other sign can set it.", "The remaining notes are on the crystal's structure and ground state.", "In r²SCAN+rVV10, a gap as narrow as this crystal's is often half the real one, or less."]}, "run_times": {"this_property": ["r²SCAN single point, 2 runs (9 atoms): 9 s (36 k-points) and 16 s (160 k-points) on 4 vCPUs (AMD EPYC).", "r²SCAN single point with band energies (9 atoms, 96 k-points, bands at 138 k-points): 13 s on 16 vCPUs (AMD EPYC).", "r²SCAN single point with band energies (9 atoms, 96 k-points, bands at 31 k-points): 15 s on 4 vCPUs (AMD EPYC).", "r²SCAN+SOC single point with band energies, 4 runs (9 atoms, 80 k-points): from 34 s (bands at 50 k-points) to 88 s (bands at 253 k-points) on 16 vCPUs (Intel Xeon), summing to 3.4 min.", "BoltzTraP2, band interpolation and Boltzmann transport, 3 runs (9 atoms, 7 bands): from 35 s (490 irreducible k-points) to 57 s (458 irreducible k-points) on 4 vCPUs (Intel Xeon), summing to 2.2 min.", "BoltzTraP2, band interpolation and search for valleys (9 atoms, 7 bands, 458 irreducible k-points): 16 s on 4 vCPUs (AMD EPYC).", "Together these used 70 vCPU-minutes."]}}